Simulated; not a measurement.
{"formula": "SrCa2Fe6As6", "space_group": "C2/m", "property": "band gap", "method": {"name": "HSE06, without phonons or spin–orbit coupling", "program": "dft", "known_error": "In our tests on 44 magnetic insulators of 3d metals, HSE06 missed the measured gap, mostly an edge of absorption, by 0.7 eV on average, and was usually too wide."}, "notes": ["Whether the gap is direct is judged in the zone of the magnetic cell, which is twice as large as the crystal's primitive cell and folds its bands.", "HSE06 can open a false gap in a magnetic chalcogenide, pnictide or intermetallic compound of V, Cr, Fe, Co or Ni that is really a metal, or make a real gap far too wide: in one of our tests three times the measured one.", "The remaining notes are on the crystal's structure and ground state.", "r²SCAN puts the magnetic metals Cr, Fe and Co too low in energy beside many of their compounds, so one that has been made can seem unstable, most of all where that element is among its competing phases.", "In square sheets of Fe in tetrahedra, r²SCAN gives moments that are too large, and often a gap. Real crystals with such sheets are mostly metals, with smaller moments or, as in FeSe and LiFeAs, no magnetic order.", "r²SCAN can give a metal moments that are too large, or that the real one lacks, and can choose the wrong order."], "structure": {"cell": {"a": 16.804, "b": 5.432, "c": 6.813, "beta": 113.11}, "sites": [["Sr", "2a", 0, 0, 0], ["Ca", "4i", 0.3317, 0, 0.664], ["Fe", "4h", 0, 0.2472, 0.5], ["Fe", "8j", 0.1671, 0.2486, 0.8346], ["As", "4i", 0.1228, 0, 0.5145], ["As", "4i", 0.2127, 0, 0.1575], ["As", "4i", 0.4545, 0, 0.1824]], "relaxed_in": "r²SCAN", "starting_structure": "a calculated one from the Materials Project"}, "values": {"band_gap_eV": 0.09, "gap_type": "indirect", "least_direct_gap_eV": 0.37}, "ground_state": {"method": "r²SCAN", "program": "dft", "energy_above_hull_meV_per_atom": 8, "band_gap_eV": 0.0, "magnetic_order": "antiferromagnetic"}, "run_times": {"this_property": ["HSE06 single point with band energies, 5 runs (30 atoms, 24 k-points, spin-polarised): from 91 s (bands at 7 k-points) to 2.6 min (bands at 15 k-points) on 32 vCPUs, summing to 10 min.", "HSE06 single point (30 atoms, 24 k-points, spin-polarised): 71 s on 32 vCPUs (AMD EPYC).", "Together these used 6.0 vCPU-hours."]}}